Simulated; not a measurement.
{"formula": "NbFePt4", "space_group": "C2/m", "property": "electric field gradients and quadrupole couplings", "method": {"name": "r²SCAN", "program": "dft", "known_error": "These runs use the DFT code's usual PAW data, as the ground state did."}, "notes": ["The gradients are for atoms at rest. Vzz is the tensor's principal value of largest size. A coupling is the size of eQVzz/h, for the isotope's tabulated quadrupole moment Q (Stone, IAEA, INDC(NDS)-0833, 2021). A site's number counts its element's sites in the structure's order.", "Spin–orbit coupling is left out, which can move the gradients at and beside Pt. In our tests it moved some heavy elements' by next to nothing, and Bi's in Bi₂Se₃ by over half.", "The gradients are those of the magnetic state, whose order, uneven filling of the orbitals or slight distortion can give a site a gradient or an asymmetry that the structure's symmetry forbids. Where it makes a site's atoms differ, the largest is given. An NQR line leaves out the hyperfine field of that order, which would split it.", "The remaining notes are on the crystal's structure and ground state.", "r²SCAN puts the magnetic metals Cr, Fe and Co too low in energy beside many of their compounds, so one that has been made can seem unstable, most of all where that element is among its competing phases.", "r²SCAN can give a metal moments that are too large, or that the real one lacks, and can choose the wrong order."], "caution": "Some of these results are doubtful; see the notes after them.", "structure": {"cell": {"a": 4.769, "b": 8.467, "c": 4.769, "beta": 109.04}, "sites": [["Nb", "2a", 0, 0, 0], ["Fe", "2d", 0, 0.5, 0.5], ["Pt", "4g", 0, 0.3375, 0], ["Pt", "4h", 0, 0.1627, 0.5]], "relaxed_in": "r²SCAN", "starting_structure": "a calculated one from the Alexandria database"}, "values": {"sites": {"Nb": {"Vzz_1e21_V_per_m2": 4.26, "asymmetry": 0.57, "isotope": "93Nb", "quadrupole_coupling_size_MHz": 32.9, "highest_NQR_line_MHz": 5.34}, "Fe": {"Vzz_1e21_V_per_m2": -3.81, "asymmetry": 0.37}, "Pt1": {"Vzz_1e21_V_per_m2": 8.64, "asymmetry": 0.22, "Vzz_axis": "at 39° to its shortest bond (to Nb)"}, "Pt2": {"Vzz_1e21_V_per_m2": 6.34, "asymmetry": 0.52, "Vzz_axis": "at 33° to its shortest bond (to Nb)"}}}, "ground_state": {"method": "r²SCAN", "program": "dft", "energy_above_hull_meV_per_atom": 81, "magnetic_order": "ferromagnetic", "kind_of_order_is_decided_in_this_method": false}, "notes_on_the_results": {"notes": ["By Löwdin's projections in the DFT code, Pt1's d orbitals hold 8.97 electrons, and dxy + dx²−y² − (dxz + dyz)/2 − dz² is +0.02, with z along the axis of Vzz; Pt2's d orbitals hold 8.97 electrons, and dxy + dx²−y² − (dxz + dyz)/2 − dz² is +0.05, with z along the axis of Vzz. These counts move charge from anions to cations, so they compare only between sites with like neighbours, and to about 0.03 electron. A positive imbalance makes Vzz more positive, but uneven p orbitals, which aren't counted, often outweigh it.", "The gradient at Pt1 and Pt2 is what is left of large parts that cancel.", "At Nb and Fe, a coarser mesh of k-points may change the gradient by up to a quarter, or by 0.04 × 10²¹ V/m² where it is small.", "We haven't compared a gradient at Pt1 and Pt2 with measurement, so the known error doesn't cover it.", "The remaining notes are on the crystal's structure and ground state.", "The magnetic order is undecided, since the lowest states are too close to rank with confidence."]}, "run_times": {"this_property": ["r²SCAN single point with electric field gradients (6 atoms, 4,500 k-points, spin-polarised): 2.7 min on 16 vCPUs (Intel Xeon).", "r²SCAN single point with electric field gradients on a coarser k-mesh as a check (6 atoms, 2,304 k-points, spin-polarised): 94 s on 16 vCPUs (Intel Xeon).", "r²SCAN single point (6 atoms, 1,280 k-points, spin-polarised): 68 s on 16 vCPUs (Intel Xeon).", "Together these used 87 vCPU-minutes."]}}